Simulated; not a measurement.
{"material": "amorphous BaMgO₂ on GaN", "family": "amorphous insulators on GaN and silicon carbide", "design": {"channel": "GaN", "host": "Mg", "guest": "Ba", "share": 0.5, "nitrogen": 0}, "what": "one cell of amorphous BaMgO₂", "formula": "Ba27Mg27O54", "method": "Quenched from the melt with the learned potential PET-MAD, which also gave the vibrations, and relaxed with its cell in r²SCAN (our DFT code). The gap with vibrations is from one snapshot, so its difference from the gap at rest is noisy. A gap is at Γ. It passes over one filled level for every 20 anions, and up to as many empty ones that are spread over fewer than ten atoms. The optical permittivity is from r²SCAN in VASP.", "check_against_measurements": {"summary": "Barriers for holes were compared with 18 photoemission values from three groups, mostly of simple oxides on GaN. A change of insulator within one group's values was 0.63 eV off, against 1.03 eV for predicting no change, but among the metal oxides alone it was hardly better than predicting no change. Barriers for electrons failed the same check (1.6 eV off, no better than no change), and oxynitrides, the interface's own dipole and the other properties are unchecked.", "properties": {"barrier for holes": {"bar": "missed, with an error in a change of 0.63 eV, where 0.5 was allowed and predicting no change gives 1.03", "least_change_taken_as_resolved": "0.65 eV"}}, "failed": {"barrier for electrons": "an error in a change of 1.63 eV, against a bar of 0.50 and 1.60 for predicting no change"}}, "known_limit": "Against 12 measured cases on GaN and SiC, ten of this method's conduction edges were within about 0.8 eV, as often high as low. MgO's was about 3 eV too low, and that of an oxide of Al and Ti 1.5 eV too high. So a change in the barrier for electrons between insulators was no better than predicting none.", "caveats": ["By our own rule, a cell is partly crystallised if its cations' strongest Bragg peak is over half a perfect crystal's. Glassy ones have 0.15 to 0.4 of it, and some lie between.", "The hybrid's gaps of these glasses can miss those of real films by about 2 eV either way. Silica's is 9.9 eV against a measured 8.9 (Afanas'ev and Stesmans, 2000), and MgO's barriers on GaN are 2.3 eV for holes and 0.1 for electrons, against a measured 1.2 and 2.8 (Supardan and colleagues, 2019)."], "quench_ps": 13.8, "partly_crystallised": false, "density_g_cm3": 4.209, "optical_permittivity_zz": 3.175, "gap_ev": {"r2scan": 2.619, "hse06": 3.477, "dielectric_dependent_pbe0": 4.719, "dielectric_dependent_pbe0_with_vibrations": 4.698}, "cations": {"Ba": {"anions_around": 4.889, "median_bond_angstrom": 2.657}, "Mg": {"anions_around": 4.0, "median_bond_angstrom": 1.978}}, "largest_force_left_ev_angstrom": 0.017, "structure_from_learned_potential": {"lattice_angstrom": [[12.734, 0.0, 0.0], [0.0, 12.734, 0.0], [0.0, 0.0, 12.734]], "sites_fractional": [["Mg", 0.9629, 0.1491, 0.5418], ["Ba", 0.6351, 0.5886, 0.2542], ["Mg", 0.9502, 0.1866, 0.1421], ["O", 0.2667, 0.4724, 0.9302], ["Ba", 0.9202, 0.5527, 0.4486], ["O", 0.8356, 0.061, 0.5138], ["Ba", 0.3764, 0.403, 0.7851], ["Mg", 0.3133, 0.8646, 0.5155], ["O", 0.2311, 0.026, 0.002], ["O", 0.5712, 0.0085, 0.5558], ["O", 0.4756, 0.6484, 0.3518], ["Ba", 0.6955, 0.7508, 0.0371], ["O", 0.057, 0.6026, 0.8324], ["O", 0.0706, 0.2652, 0.2064], ["O", 0.166, 0.8362, 0.5582], ["O", 0.284, 0.4767, 0.3391], ["Mg", 0.1879, 0.1308, 0.4943], ["Mg", 0.6815, 0.9045, 0.238], ["Ba", 0.8185, 0.3905, 0.1379], ["Ba", 0.1799, 0.4541, 0.5165], ["Ba", 0.7969, 0.656, 0.6599], ["Ba", 0.9041, 0.0203, 0.315], ["Mg", 0.1369, 0.0026, 0.1191], ["O", 0.514, 0.5488, 0.8491], ["Mg", 0.6904, 0.1807, 0.2586], ["O", 0.4607, 0.4882, 0.1704], ["O", 0.9851, 0.0372, 0.119], ["Ba", 0.1179, 0.871, 0.9031], ["Ba", 0.7233, 0.1458, 0.668], ["O", 0.9148, 0.2017, 0.6972], ["O", 0.8699, 0.2395, 0.0246], ["Mg", 0.0737, 0.2222, 0.7221], ["O", 0.0552, 0.6159, 0.5997], ["O", 0.1013, 0.8485, 0.1213], ["Mg", 0.5196, 0.3577, 0.1088], ["Mg", 0.8281, 0.7802, 0.3475], ["O", 0.0957, 0.5994, 0.0719], ["Ba", 0.921, 0.6432, 0.9639], ["O", 0.7593, 0.6525, 0.3962], ["Ba", 0.4201, 0.8827, 0.014], ["Ba", 0.662, 0.1346, 0.0164], ["O", 0.5448, 0.8119, 0.8802], ["O", 0.2376, 0.0602, 0.2193], ["Mg", 0.0194, 0.5162, 0.7132], ["O", 0.8686, 0.4738, 0.6786], ["Mg", 0.059, 0.7381, 0.5053], ["Ba", 0.1756, 0.8277, 0.3155], ["O", 0.6361, 0.3176, 0.2056], ["O", 0.24, 0.9657, 0.7748], ["O", 0.2696, 0.2154, 0.3995], ["O", 0.826, 0.8348, 0.199], ["Ba", 0.4269, 0.0618, 0.402], ["Mg", 0.1776, 0.9777, 0.6364], ["O", 0.3033, 0.5236, 0.6409], ["Mg", 0.846, 0.9091, 0.5257], ["O", 0.7328, 0.9066, 0.3899], ["O", 0.6421, 0.1789, 0.4046], ["O", 0.7326, 0.5605, 0.0661], ["O", 0.9051, 0.8461, 0.9581], ["O", 0.5644, 0.8089, 0.1888], ["Mg", 0.3322, 0.1026, 0.103], ["Ba", 0.4058, 0.5922, 0.0049], ["Mg", 0.9412, 0.8851, 0.102], ["O", 0.2937, 0.0182, 0.5403], ["Ba", 0.107, 0.5011, 0.24], ["Ba", 0.5989, 0.8093, 0.5137], ["Ba", 0.1832, 0.3042, 0.9979], ["O", 0.3976, 0.7904, 0.6158], ["O", 0.0746, 0.3717, 0.6781], ["O", 0.922, 0.4265, 0.3046], ["Mg", 0.1884, 0.7207, 0.0953], ["O", 0.0876, 0.6529, 0.3748], ["O", 0.918, 0.298, 0.4922], ["Ba", 0.7461, 0.3394, 0.4192], ["Mg", 0.9711, 0.2779, 0.3414], ["Ba", 0.9249, 0.109, 0.8962], ["Mg", 0.3707, 0.576, 0.266], ["O", 0.2429, 0.7222, 0.9493], ["O", 0.3712, 0.8694, 0.3748], ["O", 0.6818, 0.0464, 0.1957], ["Mg", 0.1634, 0.1737, 0.2908], ["O", 0.1, 0.1109, 0.6166], ["O", 0.7257, 0.0766, 0.8388], ["O", 0.3134, 0.709, 0.1917], ["O", 0.7326, 0.6658, 0.8508], ["O", 0.0542, 0.1418, 0.4003], ["Ba", 0.7453, 0.8828, 0.8203], ["Ba", 0.2241, 0.6938, 0.7065], ["Ba", 0.6823, 0.4652, 0.8894], ["Mg", 0.927, 0.3426, 0.6391], ["O", 0.9414, 0.8225, 0.4455], ["O", 0.6048, 0.6622, 0.6505], ["O", 0.7687, 0.8559, 0.6374], ["O", 0.4612, 0.07, 0.0163], ["O", 0.329, 0.2197, 0.8633], ["O", 0.1057, 0.1769, 0.8616], ["Ba", 0.4538, 0.5997, 0.5481], ["Ba", 0.3927, 0.3254, 0.301], ["O", 0.5547, 0.3141, 0.9658], ["Mg", 0.5787, 0.6799, 0.7996], ["Ba", 0.442, 0.9569, 0.7145], ["Mg", 0.4382, 0.7766, 0.2759], ["Mg", 0.6856, 0.0429, 0.4563], ["Mg", 0.4366, 0.2156, 0.9664], ["Mg", 0.164, 0.582, 0.9355], ["Mg", 0.2369, 0.0964, 0.8625], ["O", 0.3754, 0.2557, 0.1084], ["O", 0.8481, 0.2107, 0.2672]]}, "structure_after_r2scan": {"lattice_angstrom": [[12.259, -0.181, -0.172], [-0.181, 12.584, -0.491], [-0.172, -0.491, 13.395]], "sites_fractional": [["Mg", 0.9792, 0.1506, 0.5331], ["Ba", 0.622, 0.5875, 0.2542], ["Mg", 0.9645, 0.1899, 0.1613], ["O", 0.2583, 0.4709, 0.9072], ["Ba", 0.9014, 0.5777, 0.4525], ["O", 0.8492, 0.0566, 0.5153], ["Ba", 0.3307, 0.3936, 0.7511], ["Mg", 0.3272, 0.8757, 0.5107], ["O", 0.1922, 0.0376, 0.9896], ["O", 0.5908, 0.0321, 0.5748], ["O", 0.4623, 0.6453, 0.3495], ["Ba", 0.6924, 0.7306, 0.0477], ["O", 0.051, 0.6233, 0.8252], ["O", 0.081, 0.2645, 0.2473], ["O", 0.175, 0.8502, 0.5474], ["O", 0.2589, 0.4736, 0.3153], ["Mg", 0.2054, 0.1264, 0.5024], ["Mg", 0.6656, 0.8996, 0.241], ["Ba", 0.7944, 0.378, 0.1423], ["Ba", 0.1767, 0.4723, 0.4942], ["Ba", 0.8203, 0.6681, 0.6905], ["Ba", 0.8935, 0.0234, 0.3185], ["Mg", 0.1316, 0.9996, 0.1165], ["O", 0.5069, 0.5178, 0.8309], ["Mg", 0.679, 0.1739, 0.2611], ["O", 0.4463, 0.4829, 0.1616], ["O", 0.9775, 0.0359, 0.1299], ["Ba", 0.1058, 0.8502, 0.8985], ["Ba", 0.7561, 0.1089, 0.6961], ["O", 0.9198, 0.2232, 0.6786], ["O", 0.9365, 0.2669, 0.0447], ["Mg", 0.076, 0.2361, 0.7218], ["O", 0.0733, 0.6334, 0.5973], ["O", 0.0974, 0.8444, 0.1226], ["Mg", 0.5042, 0.3478, 0.1033], ["Mg", 0.8073, 0.7904, 0.3606], ["O", 0.1, 0.5827, 0.0556], ["Ba", 0.9136, 0.62, 0.9662], ["O", 0.7313, 0.6646, 0.4047], ["Ba", 0.4179, 0.8669, 0.0259], ["Ba", 0.6461, 0.1192, 0.0285], ["O", 0.545, 0.7688, 0.9131], ["O", 0.2456, 0.0742, 0.2025], ["Mg", 0.0384, 0.5347, 0.6987], ["O", 0.8831, 0.4886, 0.632], ["Mg", 0.0681, 0.7438, 0.5035], ["Ba", 0.1648, 0.8403, 0.3173], ["O", 0.6088, 0.2956, 0.2036], ["O", 0.2177, 0.9554, 0.7707], ["O", 0.2829, 0.2088, 0.4089], ["O", 0.8234, 0.8321, 0.2142], ["Ba", 0.443, 0.0741, 0.407], ["Mg", 0.1793, 0.984, 0.6349], ["O", 0.3166, 0.5352, 0.6174], ["Mg", 0.8829, 0.9177, 0.5552], ["O", 0.7072, 0.9133, 0.3854], ["O", 0.6481, 0.1731, 0.403], ["O", 0.7228, 0.5383, 0.0608], ["O", 0.8918, 0.8274, 0.9743], ["O", 0.5524, 0.7932, 0.1869], ["Mg", 0.316, 0.1087, 0.0773], ["Ba", 0.415, 0.5765, 0.9932], ["Mg", 0.9342, 0.8774, 0.1118], ["O", 0.3144, 0.03, 0.5579], ["Ba", 0.0815, 0.5177, 0.2349], ["Ba", 0.616, 0.8265, 0.5434], ["Ba", 0.1587, 0.3337, 0.0045], ["O", 0.4134, 0.7973, 0.5989], ["O", 0.0969, 0.3872, 0.6755], ["O", 0.8952, 0.438, 0.3106], ["Mg", 0.1866, 0.7163, 0.0944], ["O", 0.0851, 0.6577, 0.376], ["O", 0.9457, 0.294, 0.4787], ["Ba", 0.7485, 0.3371, 0.44], ["Mg", 0.9633, 0.3022, 0.3367], ["Ba", 0.9526, 0.1078, 0.9291], ["Mg", 0.3548, 0.5729, 0.2555], ["O", 0.2509, 0.7257, 0.9595], ["O", 0.3677, 0.8829, 0.3724], ["O", 0.6638, 0.0363, 0.1914], ["Mg", 0.1648, 0.154, 0.3082], ["O", 0.112, 0.1225, 0.6178], ["O", 0.7516, 0.0647, 0.8748], ["O", 0.2991, 0.7066, 0.1985], ["O", 0.7394, 0.637, 0.8563], ["O", 0.0766, 0.086, 0.4072], ["Ba", 0.7353, 0.8699, 0.8449], ["Ba", 0.2534, 0.7199, 0.6923], ["Ba", 0.6733, 0.4352, 0.884], ["Mg", 0.9473, 0.3535, 0.6181], ["O", 0.93, 0.8107, 0.4608], ["O", 0.6205, 0.6799, 0.6693], ["O", 0.8063, 0.8907, 0.6721], ["O", 0.445, 0.0639, 0.9977], ["O", 0.3581, 0.1792, 0.8149], ["O", 0.1137, 0.2032, 0.8552], ["Ba", 0.4768, 0.6029, 0.5376], ["Ba", 0.3519, 0.314, 0.2683], ["O", 0.5627, 0.3, 0.9739], ["Mg", 0.5823, 0.6535, 0.806], ["Ba", 0.436, 0.0187, 0.7123], ["Mg", 0.4298, 0.775, 0.2815], ["Mg", 0.695, 0.049, 0.4676], ["Mg", 0.431, 0.21, 0.9422], ["Mg", 0.1646, 0.5891, 0.9206], ["Mg", 0.2264, 0.0945, 0.8544], ["O", 0.3533, 0.2617, 0.0693], ["O", 0.8437, 0.2118, 0.2636]]}, "run_times": ["r²SCAN and HSE06 on the channel's crystal in our DFT code (4 atoms): 11 s on 16 vCPUs (Intel Xeon).", "melt, quench and vibrations of the glass with PET-MAD, 6 runs (108 atoms): 1,715 to 1,792 s each on 4 vCPUs (AMD EPYC).", "r²SCAN relaxation of the glass in our DFT code, 6 runs (108 atoms): 270 to 748 s each on 16 vCPUs (AMD EPYC, Intel Xeon).", "levels of the glass in our DFT code, once with HSE06 and twice with dielectric-dependent PBE0, 6 runs (108 atoms): 452 to 704 s each on 16 vCPUs (AMD EPYC, Intel Xeon).", "melt and quench of the insulator on the channel with PET-MAD, 10 runs (289 atoms): 1,244 to 2,192 s each on 16 vCPUs (AMD EPYC).", "r²SCAN relaxation of the stack in our DFT code, 10 runs (379 atoms): 431 to 1,512 s each on 16 vCPUs (AMD EPYC, Intel Xeon)."]}